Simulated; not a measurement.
{"formula": "C24H14F12N4O8Rh2", "space_group": "P-1", "property": "refractive index and optical absorption", "method": {"name": "r²SCAN+rVV10 by independent particles, moved to HSE06's gap, without excitons, local fields, phonons or spin–orbit coupling", "program": "dft"}, "notes": ["The onsets share the error of HSE06's gap. In our tests on 13 compounds of Ru, Rh or Os without moments, to which it gave under 2.3 eV, HSE06's gap was always wider than the measured one, by 0.35 eV on average.", "Coordinates of k are in the reciprocal axes of the conventional cell."], "caution": "Some of these results are doubtful; see the notes after them.", "values": {"refractive_index_at_long_wavelengths": 2.02, "electronic_permittivity": 4.39, "refractive_index_at_589_nm": 1.15, "refractive_index_at_589_nm_by_polarisation": {"at 34° from c": 0.0, "at 37° from b": 1.56, "at 40° from a": 1.9}, "birefringence_at_long_wavelengths": 1.24, "birefringence_at_589_nm": 1.902, "abbe_number": null, "onset_of_direct_absorption_at_1_per_μm_eV": 1.46, "onset_above_band_gap_eV": 0.0, "onset_of_direct_absorption_at_10_per_μm_eV": 1.47, "direct_absorption_at_589_nm_per_μm": 0, "efficiency_of_an_ideal_solar_cell_0.5_μm_thick_by_direct_absorption_percent": 20.9}, "structure": {"cell": {"a": 8.46, "b": 9.217, "c": 11.71, "alpha": 66.77, "beta": 87.77, "gamma": 62.06}, "sites": [["Rh", "2i", 0.0128, 0.0126, 0.0978], ["C", "2i", 0.0414, 0.6808, 0.1241], ["C", "2i", 0.0731, 0.4876, 0.2026], ["C", "2i", 0.1057, 0.0465, 0.3507], ["C", "2i", 0.2077, 0.1926, 0.6136], ["C", "2i", 0.3244, 0.0341, 0.469], ["C", "2i", 0.3195, 0.5741, 0.4481], ["C", "2i", 0.3471, 0.8587, 0.0138], ["C", "2i", 0.3622, 0.5629, 0.566], ["C", "2i", 0.3593, 0.0931, 0.5588], ["C", "2i", 0.4572, 0.5115, 0.3822], ["C", "2i", 0.4437, 0.2388, 0.9744], ["C", "2i", 0.4692, 0.941, 0.4135], ["O", "2i", 0.021, 0.735, 0.0067], ["O", "2i", 0.0447, 0.7601, 0.1892], ["O", "2i", 0.2627, 0.8779, 0.9185], ["O", "2i", 0.2872, 0.9008, 0.1023], ["N", "2i", 0.0427, 0.0361, 0.2691], ["N", "2i", 0.1545, 0.0748, 0.4398], ["H", "2i", 0.1381, 0.1159, 0.6572], ["H", "2i", 0.1793, 0.6329, 0.4068], ["H", "2i", 0.1064, 0.3222, 0.5395], ["H", "2i", 0.2574, 0.2189, 0.6834], ["H", "2i", 0.2547, 0.6126, 0.617], ["H", "2i", 0.4238, 0.5204, 0.2905], ["H", "2i", 0.4388, 0.8958, 0.3487], ["F", "2i", 0.0143, 0.5179, 0.6992], ["F", "2i", -0.0185, 0.5721, 0.8648], ["F", "2i", 0.2521, 0.3741, 0.249], ["F", "2i", 0.3658, 0.1998, 0.901], ["F", "2i", 0.3788, 0.4187, 0.9205], ["F", "2i", 0.3937, 0.1932, 0.0864]], "relaxed_in": "r²SCAN+rVV10", "starting_structure": "a measured one from the Crystallography Open Database"}, "ground_state": {"method": "r²SCAN+rVV10", "program": "dft", "energy_above_hull_meV_per_atom": 278, "magnetic_order": "none"}, "notes_on_the_results": {"notes": ["The shift to HSE06's gap, of 0.82 eV, is probably set by d or f levels. It would then be false for the other transitions, and this spectrum far from the real one.", "Every transition is moved up by 0.82 eV, which makes the least direct gap 1.46 eV, as in HSE06. That is also its band gap.", "The transition across r²SCAN+rVV10's least direct gap, at the zone-boundary point k = (0.5, 0.5, 0), is weak: its Kane energy 2|p|²/m is 0.73 eV, as a mean over polarisations. That is summed over the 2 transitions within about 0.03 eV of the lowest. The first transition at that point whose mean Kane energy is 1 eV or more lies 1.61 eV higher. But absorption is strong just above that gap, so the transition across the least direct gap doesn't describe the edge.", "Some polarisation reaches 1 per μm at 1.46 eV, and each has done so by 3.28 eV. But they don't all reach it at once until 3.51 eV.", "Up to 8 eV, the mean ε₂, smoothed by 0.1 eV, has 7 peaks, of which the lowest in energy and the most prominent are 10 at 1.5 eV, 2.6 at 2.8 eV, 3.8 at 4.7 eV and 6.5 at 6.3 eV.", "Light of 589 nm lies above the direct gap, so the index there is the real part of a complex one, which we haven't tested and which can change fast with the wavelength. The mean index rises by 0.6552 from 656 to 486 nm, for an Abbe number of 0.2, which doesn't count, since the crystal absorbs at or near those wavelengths.", "The mean indices, the absorption, its onsets and the efficiency are from n and k averaged over the three principal polarisations, whose permittivities are the eigenvalues of the complex tensor. The electronic permittivity is the mean of those eigenvalues in the static limit, and so needn't be the mean index squared. At 589 nm the three polarisations have indices of 0.00, 1.56 and 1.90, and coefficients 4πk/λ of 18, under 0.01 and under 0.01 per μm. The onsets that are given for single polarisations are for linear ones, which needn't be these. Where the polarisations differ much, a real film or powder can be far from their mean, depending on its grains' size and orientation. For the first polarisation, ε₁ is negative, with next to no ε₂, so no transition absorbs that light and it is reflected. The index, which is the real part of a complex one, is then nearly zero. The coefficient only says how fast the light dies away inside the crystal, and counts as zero in the mean. Strong transitions at lower photon energies push at least one polarisation's ε₁ near or below zero there. Local fields and those transitions' lifetimes would move and weaken that resonance, so the values at this wavelength are only rough.", "Sunlight (AM1.5G) offers 30.4 mA/cm² above the band gap of 1.46 eV, of which a film 500 nm thick on a mirror, with no reflection at its front, absorbs 19.7. With only the radiative loss of a perfect absorber with that gap, a film's efficiency would be 20.9%. That is as uncertain as the absorption near the edge.", "At photon energies where a polarisation has a negative ε₁ and an ε₂ under 0.05, it reflects light and hardly absorbs it, so its k counts as zero in the absorption, the onsets and the efficiency. That holds for a uniform film, and for these smeared lines, which have no far tails. Lines with tails could absorb much of that light, and so could a film of very fine grains, unless all three ε₁ are negative. Counting that k would raise the efficiency from 20.9 to 26.6%.", "The shift exceeds the gap that it corrects, so the strength of the absorption near the edge is uncertain. Local fields would lower the index and the absorption most for light polarised perpendicular to its chains.", "Spin–orbit coupling, which is left out, narrows the band gap by 0.09 eV, and may move the onsets by as much.", "The remaining notes are on the crystal's structure and ground state.", "In our tests on compounds of Rh, Ir, Pd, Pt or Au with oxygen or a halogen, so narrow a gap in r²SCAN+rVV10 was typically 45 to 65% narrower than HSE06's, which may itself be too wide."], "on_the_method": {"known_error": "In our test on pyrite, in which so large a shift was set by d levels, this method put the edge of absorption over 1 eV too high."}}, "run_times": {"this_property": ["HSE06 single point with band energies (64 atoms, 12 k-points, bands at 8 k-points): 38 s on 32 vCPUs (AMD EPYC).", "r²SCAN+rVV10 single point with independent-particle optics (64 atoms, 60 k-points, 325 bands, k·p interpolation between the k-points): 3.6 min on 16 vCPUs (Intel Xeon).", "r²SCAN+rVV10 single point with independent-particle optics (64 atoms, 60 k-points, 1 k-point for the optics, 88 empty bands): 80 s on 16 vCPUs (AMD EPYC).", "Together these used 99 vCPU-minutes."]}}